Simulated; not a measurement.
{"formula": "TaON", "space_group": "P2_1/c", "property": "point defect", "of": {"defect": "Ni on Ta's site"}, "method": {"name": "HSE06 supercell at one k-point, with the atoms relaxed from where r²SCAN left them after a search in PBEsol, and corrected for its size, with r²SCAN's changes of energy in a larger supercell of 192 atoms", "program": "VASP 6.6.1, with our DFT code for the band gap and the permittivities, and pydefect 0.10.1 for the correction", "known_error": "Twelve levels of V to Ni in five semiconductors, none an oxide or halide, lay 0.2 eV too near the valence band on average and up to 0.75; those tests had no larger supercell and no relaxation in the hybrid."}, "notes": ["Charges from +3 to −3 were calculated, in a supercell of 96 atoms whose images lie 10.4 Å apart. There, at one mean-value k-point, away from Γ, VASP relaxed 83 defect structures with PBEsol, and then, with r²SCAN, the best at each charge that the defect held. A relaxation stops, often at its first step in the second functional, once it is predicted to gain under 4 meV more in the first or 8 meV in the second, and that gain is counted. One that runs out of steps may have up to 50 meV left. The size correction (after Kumagai and Oba) uses a static permittivity of 19 to 33 by axis.", "Where Ni has a partly filled d or f shell, its levels are less sure, since its starting structures and spins come from semilocal functionals, and a hybrid too can misplace such a shell.", "In such a compound of Ta, HSE06's gap may be too wide as well as too narrow, and the levels' depths err with it.", "The remaining notes are on the crystal's structure and ground state.", "The gap in r²SCAN is typically 20 to 30% too narrow, by our tests."], "caution": "Some of these results are doubtful; see the notes after them.", "structure": {"cell": {"a": 4.972, "b": 5.035, "c": 5.186, "beta": 99.64}, "sites": [["Ta", "4e", 0.207, 0.0453, 0.2839], ["O", "4e", 0.4378, 0.1742, 0.653], ["N", "4e", 0.0557, 0.744, 0.5211]], "relaxed_in": "r²SCAN", "starting_structure": "a measured one from the Crystallography Open Database"}, "values": {"host_band_gap_eV": 3.15, "stable_charges": [3, 2, 1, -2, -3], "further_charges_may_be_stable": true, "transition_levels": [{"charges": "+3/+2", "above_valence_band_eV": 0.56, "below_conduction_band_eV": 2.59}, {"charges": "+2/+1", "above_valence_band_eV": 1.31, "below_conduction_band_eV": 1.84}, {"charges": "+1/-2", "above_valence_band_eV": 1.55, "below_conduction_band_eV": 1.6}, {"charges": "-2/-3", "above_valence_band_eV": 1.73, "below_conduction_band_eV": 1.42}], "capture_of_a_carrier": {"charge_before": -3, "captures": "hole", "zero_phonon_line_eV": 1.73, "relaxation_energy_eV": 0.61, "mean_phonon_energy_meV": 58, "huang_rhys_factor": 10.6, "classical_barrier_to_nonradiative_capture_eV": 0.52, "emission_peak_if_radiative_eV": 1.12, "emission_width_at_300_K_eV": 0.49}}, "ground_state": {"method": "r²SCAN", "program": "our DFT code", "energy_above_hull_meV_per_atom": 0, "magnetic_order": "none"}, "notes_on_the_results": {"notes": ["VASP then relaxed the perfect cell and eight of the defect's structures in HSE06, on the same lattice. The perfect cell's atoms moved by up to 0.01 Å, which gained 0.03 eV, and the defect's structures were given the same moves beforehand. The valence-band top is the perfect cell's highest level, moved by r²SCAN's step from its k-point to the true top. The gap of 3.15 eV is HSE06's by our DFT code on r²SCAN's structure, plus the 0.03 eV by which relaxing widened it at the cell's k-point. These values leave out spin–orbit coupling, which hardly changes the ground state's gap.", "With r²SCAN, VASP also relaxed the states that are stable or nearly so in a larger supercell, of 192 atoms whose images lie 13.1 Å apart, and corrected them likewise. That changed their energies by +0.22 eV at +3, +0.08 eV at +2, +0.04 eV at +1, +0.03 eV at 0, +0.04 eV at −1, +0.06 eV at −2 and +0.06 eV at −3. HSE06 wasn't run in that cell, and its energies at those charges are given the same changes. A still larger cell might move a level by up to as much again, either way.", "As the Fermi level rises through the gap, the defect's charge goes from +3 to +2, then +1, then −2, then −3. (+3/+2) lies 0.56 eV above the valence-band top and 2.59 eV below the conduction-band bottom. (+2/+1) lies 1.31 eV above the valence-band top and 1.84 eV below the conduction-band bottom. (+1/−2) lies 1.55 eV above the valence-band top and 1.60 eV below the conduction-band bottom. It takes more than one electron at once (negative U), and there the charge 0 lies 0.90 eV higher and −1 lies 0.73 eV higher. (−2/−3) lies 1.73 eV above the valence-band top and 1.42 eV below the conduction-band bottom.", "Counting from the valence-band top, the study from r²SCAN's energies, in HSE06's gap of 3.12 eV on r²SCAN's structure, has (+3/+2) at 0.99 eV; (+2/+1) at 1.35 eV; (+1/−2) at 1.54 eV; (−2/−3) at 2.00 eV.", "At a charge of −3, with two unpaired electrons and 87% of the atoms' spin on one Ni, it has 3 O at 1.97 to 2.24 Å and 3 N at 2.07 to 2.24 Å, where Ta had 3 O at 2.01 to 2.16 Å and 4 N at 2.05 to 2.17 Å (of which 1 N is now 2.65 Å away), and lies 0.3 Å off the site. At a charge of −2, with three unpaired electrons and 63% of the atoms' spin on one Ni, it has 3 O at 2.03 to 2.14 Å and 4 N at 2.13 to 2.33 Å, where Ta had 3 O at 2.01 to 2.16 Å and 4 N at 2.05 to 2.17 Å. At a charge of +1, with two unpaired electrons and 69% of the atoms' spin on one Ni and one N, it has 3 N at 1.84 to 2.09 Å and 3 O at 1.87 to 2.21 Å, where Ta had 3 O at 2.01 to 2.16 Å and 4 N at 2.05 to 2.17 Å (of which 1 N is now 2.58 Å away), and lies 0.5 Å off the site, and one N atom has moved 1.2 Å off its site, and two N have formed a bond of 1.34 Å. At a charge of +2, with one unpaired electron and 77% of the atoms' spin on one Ni, it has 3 O at 1.86 to 2.22 Å and 3 N at 1.86 to 2.10 Å, where Ta had 3 O at 2.01 to 2.16 Å and 4 N at 2.05 to 2.17 Å (of which 1 N is now 2.60 Å away), and lies 0.5 Å off the site, and one N atom has moved 1.2 Å off its site, and two N have formed a bond of 1.23 Å. At a charge of +3, it has 3 N at 1.84 to 1.93 Å and 3 O at 1.87 to 2.13 Å, where Ta had 3 O at 2.01 to 2.16 Å and 4 N at 2.05 to 2.17 Å (of which 1 N is now 2.56 Å away), and lies 0.5 Å off the site, and one N atom has moved 1.2 Å off its site, and two N have formed a bond of 1.22 Å.", "The defect's own relaxation in HSE06 gained 0.03 eV at +3, 0.45 eV at +2, 0.02 eV at +1, 0.05 eV at 0, 0.02 eV at −1, 0.06 eV at −2 and 0.04 eV at −3.", "At a charge of −3 the defect can capture a hole from the valence-band top, which frees 1.73 eV. The atoms then move, by 2.3 amu^½ Å in mass-weighted distance, and give 0.61 eV to phonons, so the emission peaks at 1.12 eV. Of that relaxation, 0.15 eV is the correction for the cell's size, mostly for the ions' polarisation beyond it. The motion and its forces are only those within the cell. By the forces that set off that motion, the phonons' mean energy is 58 meV, and so the Huang–Rhys factor is 11. That makes the band 0.44 eV wide at half its height in the cold, and 0.49 eV at 300 K. The two states' parabolas cross 0.52 eV up, which is the classical barrier to capture without light. Any error in HSE06's gap passes into these energies. Stiff modes rule the phonons' mean energy, so the Huang–Rhys factor is a lower bound. This isn't the light of a transition within Ni's own d or f shells, which wasn't calculated. In our one test, HSE06 put the emission of C in GaN 0.6 eV too low.", "No charge more positive than +3 was calculated, though it may reach one, so a level may be missing. Only the nearest neighbours are listed, so longer bonds may be left out.", "The remaining notes are on the crystal's structure and ground state.", "Only estimates put some other structures of this formula higher, so one may still be lower. They rest partly on a stored DFT result in ABINIT's r²SCAN, shifted by a fit to the scale of our DFT code's r²SCAN, and partly on a structure that a learned potential relaxed, and DFT didn't."]}, "run_times": {"this_property": ["Our DFT code, r²SCAN single point (12 atoms, 80 k-points): 8 s on 4 vCPUs (AMD EPYC).", "Our DFT code, HSE06 single point with band energies (12 atoms, 80 k-points, bands at 5 k-points): 49 s on 16 vCPUs (AMD EPYC).", "Our DFT code, r²SCAN single point with band energies (12 atoms, 160 k-points, bands at 4 k-points): 14 s on 4 vCPUs (AMD EPYC).", "Our DFT code, r²SCAN DFPT Γ-point phonons, permittivity and Born charges with their ground state (12 atoms, 120 k-points, further k-points of its own for the field's response): 18 s on 16 vCPUs (AMD EPYC).", "pydefect, finite-size charge corrections, 110 runs: 2 to 5 s each on 4 vCPUs, summing to 4.7 min.", "Its runs, timed or not, include those on the perfect crystal, and the semilocal search for the defect's structures."]}}